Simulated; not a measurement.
{"reaction": "TiCl3(OCH2CF3) → TiCl3 + OCH2CF3", "what": "Loss of OCH2CF3 from trichloro(2,2,2-trifluoroethoxo)titanium as a radical, in the gas", "ligands": {"OCH2CF3": "2,2,2-trifluoroethoxo"}, "about": "Each species is calculated as one uncharged molecule in vacuum, in its lowest form found, whatever its form in a real solid, liquid or vapour. Molecules are chosen to fill series, and some have never been made.", "series": ["Loss of OCH2CF3 from MCl3(OCH2CF3) as a radical, in the gas", "Loss of X from TiCl3X as a radical, in the gas"], "method": {"program": "The DFT code, in Gaussian basis sets, with all electrons and scalar relativity (X2C).", "structures": "Shapes, conformers and spins were searched with the learned potential OrbMol-v2. The lowest few of each spin were then relaxed in PBE0-D3(BJ), which also gave the harmonic vibrations. That used x2c-TZVPPall on C and H, and the energies' basis on other atoms.", "energies": "Single points on those structures, each with a search for lower electronic states, in x2c-TZVPPall (quadruple zeta from K on) with added diffuse functions, and with no counterpoise correction. Open shells are unrestricted, and so is a singlet where that lowers it. Each species has the spin that is lowest in ωB97M-V, which is the main method. ωB97M(2) is a double hybrid. Its second-order term can fail badly for a partly filled d shell, above all in the first row.", "CCSD(T)": "On restricted Hartree–Fock orbitals, in x2c-TZVPPall, plus MP2's change on going to x2c-QZVPPall with added diffuse functions. Hf to Hg instead have cc-pwCVTZ-PP and cc-pwCVQZ-PP, with core potentials. The valence is correlated, with any shells just under it, and the rest is frozen. It isn't extrapolated to a complete basis.", "thermal_terms": "An ideal gas at 1 bar, of rigid rotors with PBE0-D3(BJ)'s unscaled harmonic vibrations. The entropy of modes under about 100 cm⁻¹ is damped by Grimme's formula. Only one conformer counts, so entropies and free energies of floppy molecules are rough. All the methods share these terms, and the spin–orbit shift.", "charges_and_bond_orders": "Intrinsic charges and spin populations come from the DFT code's own form of intrinsic atomic orbitals, and bond orders are Wiberg–Mayer indices in similar orbitals.", "spin_orbit_coupling": "Only degenerate radicals' first-order lowering is counted, from their PBE0 orbitals, or for a free atom from the DFT code's built-in PBE atom."}, "check_against_measurements": "This reaction counts as unchecked, as the check had too few cases like it. On 30 measured transition metals' bond enthalpies (nearly all to F, Cl or methyl, and none of them to Zr or Hf), ωB97M-V is off by a mean of 18 kJ/mol (4.8%), and passes the marks that were set beforehand.", "check_of_the_search": "Of 139 random reactions that were searched again, with 2.5 times the effort and other random starts, 0 of 263 species and 2 of 32 saddles came out over 4 kJ/mol lower. The largest fall in a barrier was 41 kJ/mol (13%). The reaction enthalpies moved by a mean of 0.1 kJ/mol (0.04%). That leaves out 1 whose repeat hadn't ended.", "doubts": ["Some of these results are doubtful; see the notes after them."], "products_less_reactants": {"enthalpy_at_298_K_kJ_per_mol": {"ωB97M-V": 363.5, "PBE0-D3(BJ)": 369.0, "r²SCAN-D4": 396.9, "ωB97M(2)": 396.2, "CCSD(T)": 403.1}, "agreement": "The 5 values agree on its sign. They span 40 kJ/mol, or 11% of ωB97M-V's.", "its_parts_kJ_per_mol": {"ωB97M-V electronic energy": 376.9, "spin–orbit shift": 0.0, "PBE0-D3(BJ) zero-point energy": -13.6, "heating to 298 K": 0.2}, "PBE0-D3(BJ)_entropy_at_298_K_J_per_mol_K": 178, "ωB97M-V_Gibbs_energy_at_1_bar_kJ_per_mol": {"298 K": 311, "500 K": 272, "700 K": 234}, "D3(BJ)_dispersion's_part_of_PBE0's_value_kJ_per_mol": 12.6}, "the_broken_bond_in_PBE0-D3(BJ)": {"ligand": "OCH2CF3", "distances_Å": {"Ti–O": 1.738}, "bond_order": 1.12, "relaxed_force_constant_N_per_m": 441, "ligand's_intrinsic_charge_e": -0.25, "ligand's_Bader_charge_e": -0.5, "electronic_energy_to_part_the_unrelaxed_fragments_kJ_per_mol": 413, "their_relaxation_afterwards_kJ_per_mol": {"the rest": -26, "the ligand": -4}}, "ceilings_on_the_rate": {"method": "A rough ceiling, as no path was searched: the equilibrium constant, times the rate at which the two products would rejoin if every collision of hard spheres 5 Å across did so, and at most kT/h. A barrier to rejoining, a change of spin or the need to line up makes the real rate lower, perhaps by powers of ten. It's the forward rate alone, in the high-pressure limit, so a small molecule at a reactor's pressure can be far slower, and a surface far faster. The rates aren't checked against measurements, and an error of 10 kJ/mol changes one 8-fold at 300 °C. The methods share their entropies, whose error can be tenfold too, and isn't in the spread.", "200 °C": {"log10_of_the_rate_per_s": {"ωB97M-V": -20.9, "PBE0-D3(BJ)": -21.5, "r²SCAN-D4": -24.6, "ωB97M(2)": -24.5, "CCSD(T)": -25.3}, "spread_across_methods_in_powers_of_ten": 4.4, "in_ωB97M-V": {"set_by": "the products' parting", "ΔH_kJ_per_mol": 362, "log10_of_the_prefactor_of_exp(−ΔH/RT)_per_s": 19.1}}, "300 °C": {"log10_of_the_rate_per_s": {"ωB97M-V": -13.9, "PBE0-D3(BJ)": -14.4, "r²SCAN-D4": -16.9, "ωB97M(2)": -16.9, "CCSD(T)": -17.5}, "spread_across_methods_in_powers_of_ten": 3.6, "in_ωB97M-V": {"set_by": "the products' parting", "ΔH_kJ_per_mol": 361, "log10_of_the_prefactor_of_exp(−ΔH/RT)_per_s": 19.0}}, "400 °C": {"log10_of_the_rate_per_s": {"ωB97M-V": -8.9, "PBE0-D3(BJ)": -9.4, "r²SCAN-D4": -11.5, "ωB97M(2)": -11.5, "CCSD(T)": -12.0}, "spread_across_methods_in_powers_of_ten": 3.1, "in_ωB97M-V": {"set_by": "the products' parting", "ΔH_kJ_per_mol": 360, "log10_of_the_prefactor_of_exp(−ΔH/RT)_per_s": 19.0}}}, "species": [{"species": "TiCl3(OCH2CF3)", "name": "trichloro(2,2,2-trifluoroethoxo)titanium", "formula": "C2H2Cl3F3OTi", "spin": "singlet", "starts_relaxed": {"by the learned potential": 24, "by DFT, until clearly higher": 3}, "in_PBE0-D3(BJ)": {"bonds_to_the_centre": [{"ligand": "Cl", "count": 3, "distances_Å": {"Ti–Cl": 2.176}, "bond_order": 1.04, "relaxed_force_constant_N_per_m": 258, "ligand's_intrinsic_charge_e": -0.33}, {"ligand": "OCH2CF3", "count": 1, "distances_Å": {"Ti–O": 1.738}, "bond_order": 1.12, "relaxed_force_constant_N_per_m": 441, "ligand's_intrinsic_charge_e": -0.25}], "angles_degrees": {"Cl–Ti–Cl": [110, 111], "Cl–Ti–O": [108, 109]}, "centre's_charge_e": {"intrinsic": 1.27, "Bader": 2.15}, "dipole_moment_D": 2.61, "highest_filled_level_eV": -9.31, "orbital_gap_eV": 6.11, "zero_point_energy_kJ_per_mol": 136.6, "entropy_at_298_K_J_per_mol_K": 478, "strongest_harmonic_infrared_bands_[cm⁻¹,km/mol]": [[501, 305], [734, 58], [1200, 410], [1230, 460], [1317, 334]], "atoms_Å": "Ti 0.000 0.000 0.000; Cl 1.229 -1.573 -0.865; Cl -1.990 -0.759 0.478; Cl 0.954 0.783 1.797; F 0.859 0.960 -3.745; C 1.125 2.044 -3.017; F 2.288 1.843 -2.397; F 1.269 3.080 -3.849; C 0.011 2.346 -2.030; O -0.151 1.302 -1.142; H -0.910 2.507 -2.596; H 0.273 3.263 -1.496"}}, {"species": "TiCl3", "name": "titanium trichloride", "formula": "Cl3Ti", "spin": "doublet", "⟨S²⟩_in_ωB97M-V": 0.753, "starts_relaxed": {"by the learned potential": 16, "by DFT, until clearly higher": 5}, "in_PBE0-D3(BJ)": {"bonds_to_the_centre": [{"ligand": "Cl", "count": 3, "distances_Å": {"Ti–Cl": 2.19}, "bond_order": 0.99, "relaxed_force_constant_N_per_m": 248, "ligand's_intrinsic_charge_e": -0.4}], "angles_degrees": {"Cl–Ti–Cl": [120]}, "centre's_charge_e": {"intrinsic": 1.18, "Bader": 1.81}, "centre's_intrinsic_spin_population": 1.08, "dipole_moment_D": 0.0, "highest_filled_level_eV": -7.67, "orbital_gap_eV": 4.49, "zero_point_energy_kJ_per_mol": 9.9, "entropy_at_298_K_J_per_mol_K": 333, "strongest_harmonic_infrared_bands_[cm⁻¹,km/mol]": [[503, 340]], "atoms_Å": "Ti 0.000 0.000 0.000; Cl 0.498 -2.129 0.122; Cl -1.982 0.623 -0.694; Cl 1.484 1.506 0.572"}}, {"species": "OCH2CF3", "name": "2,2,2-trifluoroethoxyl radical", "formula": "C2H2F3O", "smiles": "[O]CC(F)(F)F", "spin": "doublet", "⟨S²⟩_in_ωB97M-V": 0.754}], "notes_on_the_results": {"doubts": ["ωB97M-V's reaction energy is 40 kJ/mol below CCSD(T)'s 417 (both electronic), so the main value is unsure."]}, "run_times": ["search over shapes, conformers and spins, with the learned potential OrbMol-v2, 3 runs (4 to 12 atoms): 17 to 81 s each on 4 vCPUs (AMD EPYC, Intel Xeon).", "PBE0-D3(BJ) relaxations and vibrations, in the DFT code (12 atoms): 451 s on 8 vCPUs (AMD EPYC).", "single points in four functionals, with PBE0's charges and bond orders, in the DFT code (12 atoms): 137 s on 8 vCPUs (AMD EPYC).", "PBE0-D3(BJ) relaxations and vibrations, in the DFT code, 2 runs (4 to 8 atoms): 200 to 280 s each on 4 vCPUs (AMD EPYC).", "single points in four functionals, with PBE0's charges and bond orders, in the DFT code, 2 runs (4 to 8 atoms): 59 to 88 s each on 4 vCPUs (AMD EPYC).", "CCSD(T) in a triple-zeta basis, and MP2 in a quadruple-zeta one, in the DFT code (12 atoms): 476 s on 16 vCPUs (AMD EPYC).", "CCSD(T) in a triple-zeta basis, and MP2 in a quadruple-zeta one, in the DFT code, 2 runs (4 to 8 atoms): 104 to 290 s each on 8 vCPUs (AMD EPYC).", "PBE0-D3(BJ) single points of the two unrelaxed fragments, in the DFT code (4 atoms): 24 s on 4 vCPUs (AMD EPYC)."]}